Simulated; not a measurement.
{"formula": "Sm4GaSbS9", "space_group": "Aea2", "property": "the gap and the moments in a hybrid functional", "method": {"name": "a hybrid functional, starting from the crystal as relaxed in r²SCAN", "program": "dft", "settings": {"hybrid": "r2SCANh"}, "run_in": "r²SCANh", "as_run": ["The DFT code calculated the crystal as relaxed in r²SCAN, with no atom moved, in r²SCANh, which has 10% exact exchange at every range, with the rest of exchange and correlation from r²SCAN."], "in_general": "Bands and any moments are made self-consistent in the hybrid from the ground state's magnetic order, with atoms held and without spin–orbit coupling. The less a crystal screens, the more exact exchange it needs. In our tests against 125 nonmagnetic solids' measured gaps, HSE06 was mostly nearer where PBE0 gave under 5 eV, which averaged 0.5 too wide. PBE0 was nearer above. Beyond 6.5 eV both fell short. The DFT code gives the levels and the moments, and our own scripts find the band edges among them.", "caveats": ["The 4f electrons of Sm are held in the core, so these bands lack their levels, some of which may really lie inside a gap.", "Our PAW files hold the 4f electrons of Sm in the core, as those of a trivalent ion, so its 4f moments and levels are left out unless a method treats that shell by name."]}, "notes": ["The DFT code calculated the crystal as relaxed in r²SCAN, with no atom moved, in r²SCANh, which has 10% exact exchange at every range, with the rest of exchange and correlation from r²SCAN.", "The 4f electrons of Sm are held in the core, so these bands lack their levels, some of which may really lie inside a gap."], "structure": {"cell": {"a": 13.695, "b": 14.084, "c": 14.335}, "sites": [["Sm", "8b", 0.1, 0.1726, 0], ["Sm", "8b", 0.1042, 0.1105, 0.45], ["Sm", "8b", 0.1836, 0.1663, 0.7178], ["Sm", "8b", 0.1864, 0.391, 0.4904], ["Ga", "8b", 0.0917, 0.3956, 0.2271], ["Sb", "8b", 0.1137, 0.4218, 0.7636], ["S", "4a", 0, 0, 0.0067], ["S", "4a", 0, 0, 0.6375], ["S", "8b", 0.0081, 0.1922, 0.8203], ["S", "8b", 0.0692, 0.2533, 0.5752], ["S", "8b", 0.0806, 0.0927, 0.2533], ["S", "8b", 0.1001, 0.4094, 0.9342], ["S", "8b", 0.1883, 0.303, 0.1328], ["S", "8b", 0.1986, 0.4863, 0.3133], ["S", "8b", 0.2454, 0.2332, 0.3853], ["S", "8b", 0.2473, 0.0581, 0.0702]], "relaxed_in": "r²SCAN", "starting_structure": "a measured one from the Crystallography Open Database"}, "values": {"band_gap_by_r²SCANh_in_eV": 3.15}, "notes_on_the_results": {"notes": ["Band gap (r²SCANh): 3.15 eV, indirect, from a point near k = (0.33, 0, 0) to the zone-boundary point k = (0, 0, 1). The least direct gap is 3.18 eV, at a point near k = (0.33, 0, 0). r²SCAN's own gap is 2.57 eV, and its least direct gap is 2.61 eV. Here k is in the reciprocal axes of the conventional cell."]}, "run_times": {"this_calculation": ["r²SCANh single point with band energies (60 atoms, 4 k-points, bands at 4 k-points): 10 min on 32 vCPUs (AMD EPYC)."]}}